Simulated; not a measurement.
{"formula": "Pt3Ge", "space_group": "Cmcm", "property": "relaxed structure and formation energy", "method": {"name": "r²SCAN", "program": "our DFT code", "known_error": "On alloys and other crystals with few anions or none in our tests, it missed measured formation enthalpies by 0.05 eV per atom and volumes by 1.5% on average. Its competing phases and elements may have used any of our builds. Put on one zero, their energies agreed within 0.13 meV per atom in nine of ten, but about one magnetic run in fifty ended in another state."}, "notes": ["A learned potential took the relaxation's first steps, and DFT finished it. No distortion of lower symmetry was looked for, except any that an order of spins or orbitals brings, so the crystal may be unstable against one.", "The values with spin–orbit coupling rest on a further run, with no atom moved. All the others leave it out. In our tests on six compounds, our DFT code and VASP differed by 0.01 eV per atom on average in the coupling's effect on the formation energy.", "The hull is built from a list of measured and predicted phases of these elements, in the same method. Most of those were relaxed by a learned potential and then loosely by DFT, which in a few left the potential's cell as it was.", "In our tests the cohesive energies of 22 transition metals missed by 0.4 eV per atom on average, and a compound carries its elements' errors in proportion.", "The states at the Fermi level are averaged over about 0.1 eV.", "A label such as Pt1 counts that element's sites, in the structure's order.", "The formation energy is relative to fcc Pt and diamond Ge."], "caution": "Some of these results are doubtful; see the notes after them.", "structure": {"cell": {"a": 3.94, "b": 16.541, "c": 3.88}, "sites": [["Pt", "4c", 0, 0.0616, 0.25], ["Pt", "4c", 0, 0.4335, 0.25], ["Pt", "4c", 0, 0.8023, 0.25], ["Ge", "4c", 0, 0.6597, 0.25]], "relaxed_in": "r²SCAN", "before_relaxation": {"source": "a calculated one from the Alexandria database", "space_group": "Cmcm", "cell": {"a": 3.991, "b": 16.604, "c": 3.919}, "sites": [["Pt", "4c", 0, 0.0614, 0.25], ["Pt", "4c", 0, 0.4338, 0.25], ["Pt", "4c", 0, 0.8047, 0.25], ["Ge", "4c", 0, 0.6607, 0.25]]}}, "values": {"formation_energy_eV_per_atom": -0.242, "energy_above_hull_meV_per_atom": 78, "cohesive_energy_eV_per_atom": 5.47, "band_gap_eV": 0.0, "states_at_fermi_level_per_eV_per_atom": 0.43, "unenhanced_sommerfeld_coefficient_mJ_per_K2_per_mol_of_atoms": 1.01, "density_g_per_cm3": 17.28, "volume_Å3_per_atom": 15.8, "magnetic_order": "none", "formation_energy_with_spin_orbit_eV_per_atom": -0.202, "band_gap_with_spin_orbit_eV": 0.0, "states_at_fermi_level_with_spin_orbit_per_eV_per_atom": 0.48, "dimensions_of_bonding": 3, "is_polar": false, "nearest_neighbours_Å": {"Pt–Ge": 2.36}, "neighbours": {"Pt1": "2 Ge at 2.55 Å and 10 Pt at 2.77 to 2.97 Å [cuboctahedron]", "Pt2": "2 Ge at 2.48 Å (103° apart) and 10 Pt (4 at 2.77, 2 at 2.89 and 4 at 2.93 Å) [cuboctahedron]", "Pt3": "5 Ge (1 at 2.36 and 4 at 2.84 Å) and 4 Pt (2 at 2.93 and 2 at 2.97 Å)", "Ge": "9 Pt at 2.36 to 2.84 Å"}, "shortest_distances_of_other_pairs_Å": {"Ge–Ge": 3.88}, "lowest_mixture_of_other_formulas": [{"formula": "Pt2Ge", "space_group": "I4/mmm", "share_of_atoms": 0.75, "formation_energy_eV_per_atom": -0.428, "structure_is_by_analogy": true}, {"formula": "Pt", "share_of_atoms": 0.25}], "energy_above_that_mixture_meV_per_atom": 78}, "notes_on_the_results": {"notes": ["Another structure of this formula, one built by analogy with a form of Pt₃Si, in space group C2/m, lies 76 meV per atom below the crystal. That structure has a formation energy of −0.318 eV per atom and 15.4 Å³ per atom, and is listed with 8 atoms in its primitive cell. On its own mesh of k-points, that structure's gap is zero in r²SCAN.", "Another structure of this formula, one from the Materials Project in space group I4/mcm, lies 65 meV per atom below the crystal.", "No lower state came from starting with parallel spins."]}, "run_times": {"relaxation_and_ground_state": ["The learned potential PET-MAD, first guess at the structure, which DFT may not use (8 atoms): 14 s on 4 vCPUs (AMD EPYC).", "Our DFT code, r²SCAN single point, 5 runs (8 atoms): from 12 s (270 k-points, light settings) to 30 s (720 k-points) on 4 vCPUs (Intel Xeon), summing to 1.8 min.", "Our DFT code, r²SCAN relaxation (8 atoms, 320 k-points, 8 steps): 18 s on 16 vCPUs (Intel Xeon).", "Our DFT code, r²SCAN single point with band energies (8 atoms, 360 k-points, bands at 292 k-points): 15 s on 16 vCPUs (Intel Xeon).", "Our DFT code, r²SCAN single point with density of states (8 atoms, 160 k-points, 1,280-point k-mesh for the density of states): 49 s on 4 vCPUs (Intel Xeon).", "Our DFT code, r²SCAN+SOC single point with density of states (8 atoms, 160 k-points, 1,280-point k-mesh for the density of states): 51 s on 16 vCPUs (Intel Xeon).", "Together these used 34 vCPU-minutes."]}}